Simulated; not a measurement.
{"formula": "Pd6CuAg2", "space_group": "Fmmm", "property": "electric field gradients and quadrupole couplings", "method": {"name": "r²SCAN", "program": "our DFT code", "known_error": "In our tests on 74 crystals, 83 quadrupole couplings of various elements lay typically 10% from the measured ones, and within 25% four times in five, though small ones can be far off."}, "notes": ["The gradients are for atoms at rest. Vzz is the tensor's principal value of largest size. A coupling is the size of eQVzz/h, for the isotope's tabulated quadrupole moment Q (Stone, IAEA, INDC(NDS)-0833, 2021). A site's number counts its element's sites in the structure's order."], "caution": "Some of these results are doubtful; see the notes after them.", "values": {"sites": {"Pd1": {"Vzz_1e21_V_per_m2": -3.15, "asymmetry": 0.39, "isotope": "105Pd", "quadrupole_coupling_size_MHz": 50.3, "highest_NQR_line_MHz": 14.7}, "Pd2": {"Vzz_1e21_V_per_m2": -3.17, "asymmetry": 0.18, "isotope": "105Pd", "quadrupole_coupling_size_MHz": 50.6, "highest_NQR_line_MHz": 15.1}, "Cu": {"Vzz_1e21_V_per_m2": -0.48, "asymmetry": 0.31, "Vzz_axis": "along c", "isotope": "63Cu", "quadrupole_coupling_size_MHz": 2.56, "highest_NQR_line_MHz": 1.3}, "Ag": {"Vzz_1e21_V_per_m2": -2.03, "asymmetry": 0.11}}}, "structure": {"cell": {"a": 3.878, "b": 11.676, "c": 11.97}, "sites": [["Pd", "8i", 0, 0, 0.3345], ["Pd", "16m", 0, 0.1648, 0.1673], ["Cu", "4a", 0, 0, 0], ["Ag", "8h", 0, 0.3373, 0]], "relaxed_in": "r²SCAN", "starting_structure": "a calculated one from the Alexandria database"}, "ground_state": {"method": "r²SCAN", "program": "our DFT code", "energy_above_hull_meV_per_atom": 30, "magnetic_order": "none"}, "notes_on_the_results": {"notes": ["By Löwdin's projections, Cu's d orbitals hold 9.80 electrons, and dxy + dx²−y² − (dxz + dyz)/2 − dz² is +0.01, with z along the axis of Vzz. These counts move charge from anions to cations, so they compare only between sites with like neighbours, and to about 0.03 electron. A positive imbalance makes Vzz more positive, but uneven p orbitals, which aren't counted, often outweigh it.", "The gradient at Pd1 and Pd2 is what is left of large parts that cancel. In our repeats of gradients over 0.3 × 10²¹ V/m² that passed our other checks, our DFT code's and VASP's sizes differed by over a quarter at 3 of 36 sites of Pd and 12 of 55 of Pt.", "At Pd1, Pd2 and Ag, a coarser mesh of k-points may change the gradient by up to a quarter, or by 0.04 × 10²¹ V/m² where it is small."]}, "run_times": {"this_property": ["Our DFT code, r²SCAN single point with electric field gradients, 2 runs (9 atoms): 12 s (1,536 k-points) and 19 s (3,000 k-points) on 16 vCPUs (AMD EPYC).", "Our DFT code, r²SCAN single point (9 atoms, 648 k-points): 51 s on 4 vCPUs (Intel Xeon).", "Together these used 12 vCPU-minutes."]}}